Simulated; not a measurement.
{"formula": "BaNi9As5", "space_group": "P6_3/mmc", "property": "dilute substitutional solute", "of": {"solute": "Mn"}, "method": {"name": "r²SCAN supercell, relaxed in a fixed cell and corrected for its strain", "program": "dft", "known_error": "In pure non-magnetic metals, plain r²SCAN missed 22 measured heats of solution by 0.13 eV on average and up to 0.5, 32 changes of volume by 0.6 Å³ and up to 3.8, with transition metals' the worst, and 18 bindings with a vacancy by 0.07 eV and up to 0.2, and all three heats at saturation were 0.3 to 0.7 eV too high; no compound was checked."}, "notes": ["One atom of Mn took the place of one of Ni or Ba or As in a supercell of 90 atoms that repeats every 11.2 Å, and the atoms were relaxed in the fixed cell. Each of five unlike sites was calculated.", "An element's sites are numbered in the order in which the structure lists them."], "caution": "Some of these results are doubtful; see the notes after them.", "structure": {"cell": {"a": 6.7, "c": 11.204}, "sites": [["Ba", "2a", 0, 0, 0], ["Ni", "6h", 0.2089, 0.4178, 0.25], ["Ni", "12k", 0.4645, 0.929, 0.6069], ["As", "4f", "1/3", "2/3", 0.0603], ["As", "6h", 0.8272, 0.6544, 0.25]], "relaxed_in": "r²SCAN", "starting_structure": "a calculated one from the Materials Project"}, "values": {"replaces": "Ni", "site": ["Ni", "12k", 0.4645, 0.929, 0.6069], "heat_of_solution_from_its_element_eV": -0.25, "chemical_potential_of_the_replaced_atom_for_that_heat_from_its_element_eV": -0.41, "heat_of_solution_at_saturation_eV": 0.47, "change_of_volume_Å3_per_solute_atom": 4.9, "solute_moment_μB": 3.5}, "ground_state": {"method": "r²SCAN", "program": "dft", "energy_above_hull_meV_per_atom": 0, "magnetic_order": "none"}, "notes_on_the_results": {"notes": ["Its heat of solution on Ni2 is −0.25 eV, counted from antiferromagnetic δ-Mn (space group Im-3m, lower in r²SCAN than its usual form), so dissolving it gives off heat. That is for the growth of the host that favours the solute most, with a chemical potential, counted from the element at 0 K, of −0.41 eV for Ni, in equilibrium with solid Ba₃As₄ (structure by analogy) and solid NiAs₂ from the Materials Project. The heat would be −0.11 eV on Ni1, 0.71 eV on Ba, 0.79 eV on As1 and 0.86 eV on As2, in the growth that favours each. So those differences needn't be site preferences. The Mn prefers the site of Ni2 to that of Ba by 1.97 eV where the host is grown poorest in Ni, the site of Ni2 to that of Ba by 0.57 eV where it is poorest in Ba, and the site of Ni2 to that of As1 by 0.63 eV where it is poorest in As. At saturation the heat on Ni2 is 0.47 eV, with chemical potentials, counted from the elements at 0 K, of −0.45 eV for Mn and −0.14 eV for Ni, in equilibrium with solid MnNiAs (structure by analogy), solid MnNi from the Materials Project and solid BaMn₂As₂ from the Materials Project. That heat depends on how stable solid MnNiAs really is, for which only a predicted structure was used. The higher the heat at saturation, the less dissolves.", "With the Mn on Ni2, relaxing moves the nearest atoms: 4 As by 0.11 Å outwards on average; 5 Ni by 0.02 Å inwards on average. The Mn stays on the site, and as nearest neighbours has 4 As at 2.45 to 2.53 Å and 5 Ni at 2.50 to 2.61 Å. By the cell's stress and the host's bulk modulus, each atom of Mn would swell the crystal by 4.9 Å³, or 34% of a mean atom's volume. The Mn has a moment of 3.52 μB. A real solute's may fluctuate or be screened, which this calculation can't show, and its size and heat depend on it. The cell has a net moment of 4.10 μB, along the solute's. The host's largest moments, up to 0.25 μB, are on 1 Ni at 2.5 Å from the solute's site.", "On Ni1 the Mn would change the volume by +4.7 Å³, has a moment of 3.12 μB, and has 4 As at 2.33 to 2.59 Å and 6 Ni at 2.46 to 2.59 Å. On Ba it would change the volume by −2.4 Å³, ends 1.33 Å off the site, has a moment of 4.21 μB, and has 5 Ni at 2.59 to 2.75 Å and 3 As at 2.73 to 3.05 Å. On As1 it would change the volume by +3.6 Å³, has a moment of 3.71 μB, and has 9 Ni at 2.46 to 2.53 Å. On As2 it would change the volume by +2.7 Å³, has a moment of 3.82 μB, and has 6 Ni at 2.36 to 2.43 Å.", "No site between the atoms was calculated. Each cell was relaxed again after the Mn had been pushed 0.3 Å off its place, so that no symmetry could hold it. That lowered the cell's energy by 0.84 eV for the lone Mn on Ba, and the results above are for that form. A lower form may still have been missed. Zero-point motion and the entropy of vibrations are left out."]}, "run_times": {"this_property": ["Choice of a supercell: 1 s on 16 vCPUs (Intel Xeon).", "r²SCAN single point, 14 runs: from 36 s (30 atoms, 375 k-points) to 23 min (90 atoms, 5×5×5 k-mesh, spin-polarised) on 16 vCPUs, summing to 97 min.", "r²SCAN single point (90 atoms, 5×5×5 k-mesh, spin-polarised): 26 min on 32 vCPUs (Intel Xeon).", "r²SCAN relaxation in a fixed cell, 21 runs (90 atoms, 3×3×3 k-mesh): from 48 s (5 steps) to 22 min (spin-polarised, 10 steps) on 16 vCPUs, summing to 2.4 h.", "Together these used 78 vCPU-hours.", "Its runs, timed or not, include those on the perfect crystal, but not any shared ones behind its elements' energies and its competing phases."]}}